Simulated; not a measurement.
{"formula": "Ca2CuO2Br", "space_group": "R-3m", "property": "orbital make-up of the electronic states", "method": {"name": "r²SCAN, with Löwdin's projections of the states", "program": "our DFT code", "known_error": "In our tests on 61 crystals, our DFT code and VASP agreed within 0.05 eV on a centre and 1 point on a share nine times in ten, but another choice of orbitals often changes a share by 10 to 60% of itself, and typically moves a centre by 0.1 eV, or by 0.3 for an early metal's d and 0.7 for a metal's p."}, "notes": ["Our DFT code projects the states on free atoms' orbitals, made orthogonal by Löwdin's method, and our own script averages over energy, so counts and shares are approximate.", "A shell's centre is the mean energy of the middle 80% of its filled states, over all its element's atoms, and its marks are the means around their 10% and 90% points. Its count includes its share of the bonds, so a formally empty shell has one too.", "What a shell has below the lowest energy that is counted, as in the 2s bands of N, O and F, is left out, so its count can be short.", "Energies are from the valence-band top, and states are counted down to −12 eV. A shell may have gaps between its marks, so its centre is a mean and needn't be a level. Weight in a distant band can pull a mark far out, and the centre too.", "The shares of the highest filled and the lowest empty state are means over any states that are degenerate with them. Those within 0.3 eV can differ, since a flatter band nearby can outweigh that state.", "The empty d shell of Ca is projected on for the shares, and not for the counts.", "The d shell of Ca is wide enough to take in part of the neighbours' states, so its weight in the filled states can be too high.", "These states are calculated without spin–orbit coupling, which would split Br 4p.", "The remaining notes are on the crystal's structure and ground state.", "r²SCAN binds monovalent Cu in oxides too weakly against divalent Cu and the metal, by about 0.1 eV for each Cu atom in our test against measurement. So it makes Cu₂O unstable against CuO and Cu, though the real one is stable.", "r²SCAN puts Cu's and Ag's filled d levels too high, so such a compound's gap is typically 0.8 to 1.5 eV too narrow, and can close."], "caution": "Some of these results are doubtful; see the notes after them.", "values": {"filled_shells": {"Cu 3d": {"electrons_per_atom": 9.6, "centre_eV": -1.02, "lower_mark_eV": -3.3, "upper_mark_eV": -0.1}, "O 2p": {"electrons_per_atom": 5.3, "centre_eV": -2.78, "lower_mark_eV": -4.2, "upper_mark_eV": -0.7}, "Br 4p": {"electrons_per_atom": 5.7, "centre_eV": -3.22, "lower_mark_eV": -4.3, "upper_mark_eV": -2.2}}, "shares_within_0.3_eV_of_the_valence_band_top_percent": {"Cu 3d": 65, "O 2p": 26, "Ca 3d": 4, "the rest": 4}, "shares_within_0.3_eV_of_the_conduction_band_bottom_percent": {"Ca 3d": 38, "O 2p": 9, "Cu 3d": 5, "Br 4p": 2, "the rest": 47}, "shares_of_the_highest_filled_state_percent": {"Cu 3d": 63, "O 2p": 34, "Ca 3d": 3, "the rest": 1}, "shares_of_the_lowest_empty_state_percent": {"Ca 3d": 48, "O 2p": 7, "the rest": 44}}, "structure": {"cell": {"a": 3.772, "c": 27.732}, "sites": [["Ca", "6c", 0, 0, 0.2463], ["Cu", "3a", 0, 0, 0], ["O", "6c", 0, 0, 0.065], ["Br", "3b", 0, 0, 0.5]], "relaxed_in": "r²SCAN", "starting_structure": "a calculated one, made by putting other elements into a structure from the Materials Project or the Crystallography Open Database and relaxing it with the learned potential PET-OMat"}, "ground_state": {"method": "r²SCAN", "program": "our DFT code", "energy_above_hull_meV_per_atom": 18, "magnetic_order": "none"}, "notes_on_the_results": {"notes": ["The rest of the states lies in shells that aren't named, such as most elements' outer s, or in no orbital, as between the atoms. At the conduction-band bottom it is so large that the named shells are a poor description. Most metals' empty p shells aren't projected on, so their neighbours' counts and shares take in part of that weight."]}, "run_times": {"this_property": ["Our DFT code, r²SCAN single point with density of states, 2 runs (6 atoms, 8×8×8 k-mesh, 17×17×17 k-mesh for the density of states): 11 to 14 s each on 16 vCPUs.", "Of these, the runs added for the analysis of the shells (methods run: r²SCAN) used 3.7 vCPU-minutes.", "Of these, the runs added for the analysis of the band edges (methods run: r²SCAN) used 2.9 vCPU-minutes.", "A calculation may also rest on runs that weren't added for it."]}}